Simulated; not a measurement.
{"formula": "CaLaAg2", "space_group": "P4/mmm", "property": "electric field gradients and quadrupole couplings", "method": {"name": "r²SCAN", "program": "dft", "known_error": "In our tests on 74 crystals, 83 quadrupole couplings of various elements lay typically 10% from the measured ones, and within 25% four times in five, though small ones can be far off."}, "notes": ["The gradients are for atoms at rest. Vzz is the tensor's principal value of largest size. A coupling is the size of eQVzz/h, for the isotope's tabulated quadrupole moment Q (Stone, IAEA, INDC(NDS)-0833, 2021)."], "caution": "Some of these results are doubtful; see the notes after them.", "values": {"sites": {"Ca": {"Vzz_1e21_V_per_m2": 0.37, "asymmetry": 0.0, "isotope": "43Ca", "quadrupole_coupling_size_MHz": 0.361, "highest_NQR_line_MHz": 0.077}, "La": {"Vzz_1e21_V_per_m2": 6.9, "asymmetry": 0.0, "Vzz_axis": "along c (towards a neighbouring La)", "isotope": "139La", "quadrupole_coupling_size_MHz": 34.4, "highest_NQR_line_MHz": 7.36}, "Ag": {"Vzz_1e21_V_per_m2": -1.62, "asymmetry": 0.55}}}, "structure": {"cell": {"a": 5.387, "c": 3.627}, "sites": [["Ca", "1a", 0, 0, 0], ["La", "1c", 0.5, 0.5, 0], ["Ag", "2e", 0, 0.5, 0.5]], "relaxed_in": "r²SCAN", "starting_structure": "a calculated one from the Alexandria database"}, "ground_state": {"method": "r²SCAN", "program": "dft", "energy_above_hull_meV_per_atom": 28, "magnetic_order": "none"}, "notes_on_the_results": {"notes": ["At Ca and Ag, a coarser mesh of k-points may change the gradient by up to a quarter, or by 0.04 × 10²¹ V/m² where it is small.", "The remaining notes are on the crystal's structure and ground state.", "The crystal lies 28 meV per atom above another structure of this formula, one from the Materials Project in space group Fm-3m."]}, "run_times": {"this_property": ["r²SCAN single point with electric field gradients (4 atoms, 9,450 k-points): 10 s on 16 vCPUs (AMD EPYC).", "r²SCAN single point with electric field gradients (4 atoms, 3,630 k-points): 40 s on 4 vCPUs (Intel Xeon).", "Together these used 5.3 vCPU-minutes."]}}